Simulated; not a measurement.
{"formula": "BaTi2O5", "space_group": "Pnma", "property": "point defect", "of": {"defect": "interstitial Ti"}, "method": {"name": "r²SCAN supercell at one k-point, searched from several starting structures in PBEsol, relaxed in VASP, given its energies by single points in our DFT code, corrected for its size, and set against HSE06's band edges", "program": "VASP 6.6.1 for the supercells' structures, with our DFT code for their energies, our DFT code for the band edges and the permittivity, and pydefect 0.10.1 for the correction", "known_error": "This sort of defect wasn't checked systematically, but donors' levels deeper than 0.1 eV were 0.4 eV from measured ones on average, and anion vacancies' 0.6 eV; formation energies were 0.5 eV off for Schottky and Frenkel pairs, nearly all in halides, and a like calculation of neutral oxygen vacancies was 0.8 eV off. All those tests but the oxygen vacancies' had VASP's energies for the supercells, and not our DFT code's. The cells weren't relaxed again in our DFT code, which would usually change the energies only slightly."}, "notes": ["Charges from +4 to +2 were calculated, in a supercell of 96 atoms whose images lie 10.3 Å apart. There, at one mean-value k-point, away from Γ, VASP relaxed eight defect structures with PBEsol, and then, with r²SCAN, the best at each charge that the defect held. A relaxation stops, often at its first step in the second functional, once it is predicted to gain under 4 meV more in the first or 8 meV in the second, and that gain is counted. One that runs out of steps may have up to 50 meV left. The size correction (after Kumagai and Oba) uses a static permittivity of 15 to 25 by axis.", "Where Ti has a partly filled d or f shell, its levels are less sure, since r²SCAN misplaces such a shell.", "The remaining notes are on the crystal's structure and ground state.", "In a wide-gap oxide of Ti, V, Nb, Ta, Mo or W, the gap in r²SCAN is typically 0 to 15% below the measured edge of absorption, by our tests."], "caution": "Some of these results are doubtful; see the notes after them.", "structure": {"cell": {"a": 10.304, "b": 3.919, "c": 10.913}, "sites": [["Ba", "4c", 0.05, 0.25, 0.177], ["Ti", "4c", 0.1468, 0.25, 0.5923], ["Ti", "4c", 0.2662, 0.25, 0.8974], ["O", "4c", 0.0996, 0.25, 0.9246], ["O", "4c", 0.1992, 0.25, 0.417], ["O", "4c", 0.2654, 0.25, 0.7201], ["O", "4c", 0.3258, 0.25, 0.0694], ["O", "4c", 0.4893, 0.25, 0.8508]], "relaxed_in": "r²SCAN", "starting_structure": "a calculated one from the Materials Project"}, "values": {"host_band_gap_eV": 4.54, "stable_charges": [4, 3], "further_charges_may_be_stable": true, "transition_levels": [{"charges": "+4/+3", "above_valence_band_eV": null, "below_conduction_band_eV": null}], "formation_energy_with_fermi_level_at_valence_band_top_eV": {"+4": -10.98, "+3": null}, "formation_energy_with_fermi_level_in_mid_gap_eV": -1.91, "growth_for_these_energies": {"favours_the_defect": "most", "chemical_potentials_from_elements_at_0_K_eV": {"Ti": -2.37}, "in_equilibrium_with": ["solid BaTiO₃ from the Materials Project", "solid Ba₄Ti₁₂O₂₇ from the Materials Project"]}, "opposite_growth": {"chemical_potentials_from_elements_at_0_K_eV": {"Ti": -7.92}, "in_equilibrium_with": ["O₂ gas at 1000 K and 1 bar", "solid BaTiO₃ from the Materials Project"], "adds_to_formation_energy_eV": 5.56}, "unpaired_electrons": {"+4": 0, "+3": 1}}, "ground_state": {"method": "r²SCAN", "program": "our DFT code", "energy_above_hull_meV_per_atom": 1, "magnetic_order": "none"}, "notes_on_the_results": {"notes": ["Aligned by the mean electrostatic potential, HSE06's valence-band top lies 0.69 eV below r²SCAN's, and its conduction-band bottom 0.57 eV above r²SCAN's, whose gap is 3.28 eV with the supercell's settings. Unless it is said below, a deep level stays put while those edges move, so its depth changes by that edge's shift.", "The formation energies and levels are from single points in our DFT code with r²SCAN, at the same k-point, on the structures that VASP relaxed: the perfect cell's and the defect's at charges of +4, +3 and +2, and also as the trapped electron distorts it. The elements' energies are our DFT code's too, as the chemical potentials are. The structures, the spins, the orbitals that decide which states count, the band masses and the relaxation that follows a capture are VASP's. So are r²SCAN's own gap and band edges above.", "It isn't known whether the defect can turn negative.", "At a charge of +4, it has 5 O at 1.81 to 2.07 Å, and one O atom has moved 1.4 Å towards it. At a charge of +3 the defect has the localised electron. 70% of its orbital is on one Ti, with 13% in all on two more Ti nearby. The first Ti's 5 bonds to O, of 1.81 to 2.07 Å, lengthen by between 0.01 and 0.14 Å.", "At a charge of +2 it or the atoms near it can rearrange, but the best such structure that was found misses being stable by 0.43 eV where it comes nearest: it has 4 O at 1.89 to 2.04 Å.", "These energies put the crystal 1 meV per atom above its competing phases of other formulas, which is within the functional's error, so it is taken as level with them, which narrows the chemical potentials' range or fixes them. From its element at 0 K, whatever else that would form, it costs 2.36 eV less.", "The following capture's numbers are only for information, and aren't settled, since the energy of one of its two charges isn't. At a charge of +3 the defect can capture a hole from the valence-band top, which frees 3.35 eV. The atoms then move, by 1.8 amu^½ Å in mass-weighted distance, and give 0.94 eV to phonons, so the emission peaks at 2.41 eV. Of that relaxation, 0.33 eV is the correction for the cell's size, mostly for the ions' polarisation beyond it. The motion and its forces are only those within the cell. By the forces that set off that motion, the phonons' mean energy is 73 meV, and so the Huang–Rhys factor is 13. That makes the band 0.62 eV wide at half its height in the cold, and 0.66 eV at 300 K. The two states' parabolas cross 1.5 eV up, which is the classical barrier to capture without light. Any error in HSE06's gap passes into these energies.", "These further numbers aren't settled. By r²SCAN's own states, at +4, +3 and +2, without the trapped one, the metastable (+3/+2) lies 0.71 eV below the conduction-band bottom, and (+4/+2) lies 0.50 eV below the conduction-band bottom.", "At a charge of +3 the electron settles deeply on Ti, whose empty d levels r²SCAN may put far too low, so that charge's energy and levels aren't settled. Whether a charge more negative than +3 is stable isn't known, since that turns on an energy that this method can't give.", "These numbers aren't settled, and are only for information. With the Fermi level at the valence-band top, the formation energy came out at −7.62 eV at a charge of +3, −3.34 eV or less at +2, 0.95 eV or less at +1 and 5.40 eV or less at 0. A bound isn't a run's energy, but that of the next charge with a weakly bound carrier added. A localised carrier's energy is from an orbital of the distorted cell without it, and moves with its band edge from r²SCAN to HSE06. Counted from the valence-band top, the runs put the level (+4/+3) at 3.35 eV.", "O₂ is taken as no richer than at 1000 K and 1 bar, and all else is at 0 K. With the Fermi level less than 2.74 eV above the valence-band top its energy is below zero, so it would form until it had pushed the Fermi level back.", "The size correction reaches 1.7 eV, so the energy at a charge of +4 is less sure. Only its likeliest places were calculated, so a lower one may have been missed. Only the nearest neighbours are listed, so longer bonds may be left out. In such a compound of Ti, HSE06's gap may be too wide as well as too narrow, and the levels' depths err with it. The edges' error also passes into the formation energies of charged states, and of those with a shallow or localised carrier."]}, "run_times": {"this_property": ["Our DFT code, r²SCAN single point, 6 runs: from 22 s (32 atoms, 24 k-points) to 1.7 min (97 atoms, 1 k-point, spin-polarised, charged cell) on 4 vCPUs, summing to 5.7 min.", "Our DFT code, HSE06 single point with band energies (32 atoms, 12 k-points, bands at 1 k-point): 1.8 min on 16 vCPUs (AMD EPYC).", "Our DFT code, r²SCAN single point with band energies (32 atoms, 48 k-points, bands at 4 k-points): 11 s on 16 vCPUs (AMD EPYC).", "Our DFT code, r²SCAN single point with band energies (32 atoms, 48 k-points, bands at 13 k-points): 2.0 min on 4 vCPUs (Intel Xeon).", "Our DFT code, r²SCAN DFPT Γ-point phonons, permittivity and Born charges with their ground state (32 atoms, 24 k-points, further k-points of its own for the field's response): 1.7 min on 16 vCPUs (AMD EPYC).", "pydefect, finite-size charge corrections, 18 runs: 2 to 4 s each on 4 vCPUs (AMD EPYC), summing to 42 s.", "Its runs, timed or not, include those on the perfect crystal, and any on an element, but not those behind its hull of competing phases."]}}